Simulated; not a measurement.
{"material": "amorphous Si₀.₆Y₀.₄O₁.₈ on monolayer MoSe₂", "family": "amorphous insulators on monolayer channels", "design": {"channel": "MoSe2", "host": "Si", "guest": "Y", "share": 0.4, "nitrogen": 0}, "what": "one cell of amorphous Si₀.₆Y₀.₄O₁.₈", "formula": "Y16O72Si24", "method": "Quenched from the melt with the learned potential PET-MAD, which also gave the vibrations, and relaxed with its cell in r²SCAN (our DFT code). The gap with vibrations is from one snapshot, so its difference from the gap at rest is noisy. A gap is at Γ. It passes over one filled level for every 20 anions, and up to as many empty ones that are spread over fewer than ten atoms. The optical permittivity is from r²SCAN in VASP.", "check_against_measurements": {"summary": "This method failed its check, against 20 barriers for holes by photoemission on MoS₂ and WS₂ of one or more layers. A change of insulator was 1.31 eV off (root mean square), where 0.5 was allowed and predicting no change gives 1.28. The values were 1.0 eV off, and the worst, one each of TiO₂ and ZnO, 2.5 eV. Three changes of channel on silica were 0.95 eV off, against 0.57. Six conduction edges by internal photoemission were from 0.4 eV too low to 1.4 eV too high. These figures are from before hydrogen was tethered to the anions in the melt. The channel's gap, which the barrier for electrons subtracts, is unchecked, as are the density, the permittivity and the bonds.", "properties": {}}, "caveats": ["By our own rule, a cell is partly crystallised if its cations' strongest Bragg peak is over half a perfect crystal's. Glassy ones have 0.15 to 0.4 of it, and some lie between.", "The hybrid's gaps of these glasses can miss those of real films by about 2 eV either way. Silica's is 9.9 eV against a measured 8.9 (Afanas'ev and Stesmans, 2000)."], "quench_ps": 14.1, "partly_crystallised": false, "density_g_cm3": 3.423, "optical_permittivity_zz": 2.792, "gap_ev": {"r2scan": 4.629, "hse06": 5.673, "dielectric_dependent_pbe0": 7.428, "dielectric_dependent_pbe0_with_vibrations": 7.116}, "cations": {"Si": {"anions_around": 4.083, "median_bond_angstrom": 1.633}, "Y": {"anions_around": 6.5, "median_bond_angstrom": 2.316}}, "largest_force_left_ev_angstrom": 0.036, "structure_from_learned_potential": {"lattice_angstrom": [[11.638, 0.0, 0.0], [0.0, 11.638, 0.0], [0.0, 0.0, 11.638]], "sites_fractional": [["Y", 0.9007, 0.501, 0.4201], ["Si", 0.5981, 0.3739, 0.9999], ["O", 0.2183, 0.0081, 0.3393], ["Y", 0.685, 0.8383, 0.8385], ["O", 0.1976, 0.2721, 0.8256], ["O", 0.2644, 0.9384, 0.5798], ["Y", 0.3161, 0.2537, 0.6566], ["Y", 0.039, 0.3854, 0.1479], ["Y", 0.5077, 0.1117, 0.1241], ["O", 0.7262, 0.671, 0.7465], ["Si", 0.1399, 0.3119, 0.4111], ["O", 0.6676, 0.2797, 0.6273], ["O", 0.3348, 0.4387, 0.8746], ["O", 0.4292, 0.0218, 0.9884], ["O", 0.4226, 0.158, 0.2817], ["O", 0.158, 0.7149, 0.6823], ["O", 0.8247, 0.9417, 0.3855], ["O", 0.8654, 0.3417, 0.5454], ["O", 0.3705, 0.167, 0.5198], ["Y", 0.407, 0.6735, 0.3617], ["O", 0.4885, 0.8602, 0.5594], ["O", 0.0155, 0.0058, 0.2706], ["O", 0.7839, 0.5968, 0.5481], ["Y", 0.0928, 0.0504, 0.0867], ["O", 0.259, 0.9165, 0.1324], ["Y", 0.1903, 0.5491, 0.5812], ["O", 0.2621, 0.3186, 0.3476], ["O", 0.8464, 0.9053, 0.8714], ["O", 0.9026, 0.2998, 0.9689], ["O", 0.779, 0.1574, 0.8437], ["O", 0.017, 0.761, 0.866], ["Si", 0.6305, 0.8976, 0.2487], ["Y", 0.6138, 0.192, 0.7944], ["Si", 0.4474, 0.0107, 0.8506], ["O", 0.1576, 0.3343, 0.5493], ["O", 0.3451, 0.4374, 0.631], ["Si", 0.4432, 0.5344, 0.6423], ["Si", 0.771, 0.4892, 0.136], ["O", 0.1549, 0.4321, 0.9981], ["Si", 0.5674, 0.4518, 0.4222], ["Si", 0.122, 0.647, 0.2965], ["Y", 0.9334, 0.8407, 0.2599], ["O", 0.1648, 0.1124, 0.6829], ["O", 0.9838, 0.6583, 0.3278], ["O", 0.1337, 0.4717, 0.7653], ["O", 0.0606, 0.9961, 0.5018], ["Si", 0.1406, 0.9883, 0.6158], ["O", 0.4211, 0.1285, 0.778], ["O", 0.4007, 0.3608, 0.1771], ["Y", 0.4038, 0.8084, 0.0441], ["Si", 0.3901, 0.2955, 0.299], ["O", 0.6946, 0.3825, 0.8908], ["O", 0.5887, 0.0014, 0.8253], ["O", 0.9962, 0.1845, 0.8056], ["Si", 0.0423, 0.7787, 0.7289], ["Si", 0.7359, 0.0438, 0.3972], ["O", 0.9304, 0.0815, 0.007], ["Si", 0.1316, 0.1462, 0.8186], ["Si", 0.7962, 0.7072, 0.6294], ["O", 0.3779, 0.6382, 0.9568], ["Si", 0.8344, 0.4069, 0.9135], ["O", 0.8606, 0.4527, 0.2312], ["O", 0.5557, 0.4977, 0.5585], ["O", 0.5528, 0.5599, 0.3428], ["O", 0.0709, 0.9147, 0.7094], ["O", 0.1458, 0.5635, 0.1879], ["O", 0.3824, 0.635, 0.5529], ["O", 0.0126, 0.517, 0.5652], ["O", 0.8204, 0.7307, 0.9918], ["O", 0.3553, 0.8515, 0.34], ["Si", 0.9242, 0.8236, 0.9526], ["Si", 0.7441, 0.2865, 0.5104], ["O", 0.6639, 0.0355, 0.2716], ["O", 0.6729, 0.3907, 0.1163], ["O", 0.5216, 0.9153, 0.1684], ["O", 0.4785, 0.3496, 0.3951], ["O", 0.8701, 0.4423, 0.786], ["Si", 0.4357, 0.5396, 0.8698], ["O", 0.9255, 0.7502, 0.6546], ["Si", 0.7118, 0.7306, 0.0774], ["Si", 0.8976, 0.1673, 0.9098], ["O", 0.7353, 0.8287, 0.1814], ["Si", 0.6146, 0.8699, 0.5064], ["O", 0.7662, 0.1735, 0.4316], ["Si", 0.0887, 0.0529, 0.3768], ["O", 0.2134, 0.6191, 0.3981], ["O", 0.5247, 0.4721, 0.7638], ["O", 0.605, 0.8268, 0.3695], ["O", 0.6033, 0.7688, 0.9999], ["Y", 0.3178, 0.5167, 0.0974], ["O", 0.8447, 0.5005, 0.0149], ["O", 0.4166, 0.629, 0.7529], ["Y", 0.3428, 0.7906, 0.672], ["O", 0.0827, 0.1863, 0.3996], ["O", 0.5144, 0.4823, 0.9824], ["O", 0.6956, 0.3908, 0.4261], ["O", 0.3725, 0.6765, 0.1798], ["Y", 0.7019, 0.4804, 0.6919], ["O", 0.7074, 0.6127, 0.149], ["O", 0.1664, 0.0586, 0.913], ["Si", 0.1985, 0.4103, 0.87], ["O", 0.0525, 0.3997, 0.3494], ["O", 0.6335, 0.0092, 0.4913], ["Si", 0.2444, 0.8856, 0.2652], ["O", 0.099, 0.2214, 0.1433], ["O", 0.3969, 0.8823, 0.826], ["O", 0.138, 0.792, 0.2758], ["Y", 0.0045, 0.3662, 0.67], ["O", 0.7164, 0.8173, 0.5849], ["O", 0.5563, 0.2426, 0.9863], ["Y", 0.3952, 0.0149, 0.4465], ["O", 0.9793, 0.8615, 0.0742]]}, "structure_after_r2scan": {"lattice_angstrom": [[11.851, 0.164, 0.035], [0.164, 11.499, 0.028], [0.035, 0.028, 11.566]], "sites_fractional": [["Y", 0.9057, 0.5046, 0.4185], ["Si", 0.6052, 0.3777, 0.9987], ["O", 0.2134, 0.0065, 0.3349], ["Y", 0.6886, 0.8365, 0.8443], ["O", 0.2076, 0.2601, 0.8365], ["O", 0.2576, 0.9331, 0.5794], ["Y", 0.3144, 0.2509, 0.6578], ["Y", 0.0428, 0.3859, 0.1469], ["Y", 0.4875, 0.1302, 0.119], ["O", 0.7283, 0.6692, 0.7486], ["Si", 0.1459, 0.3162, 0.4084], ["O", 0.6741, 0.2807, 0.6271], ["O", 0.3372, 0.4319, 0.8751], ["O", 0.422, 0.0318, 0.9836], ["O", 0.4199, 0.1454, 0.2945], ["O", 0.1549, 0.7133, 0.6848], ["O", 0.8241, 0.937, 0.3899], ["O", 0.8666, 0.3443, 0.5422], ["O", 0.342, 0.1638, 0.5126], ["Y", 0.402, 0.6685, 0.3626], ["O", 0.4873, 0.8636, 0.5639], ["O", 0.0112, 0.0103, 0.2714], ["O", 0.7854, 0.5956, 0.548], ["Y", 0.0909, 0.0466, 0.0859], ["O", 0.2586, 0.9129, 0.1295], ["Y", 0.1905, 0.548, 0.5825], ["O", 0.2653, 0.3279, 0.3408], ["O", 0.845, 0.9096, 0.8686], ["O", 0.9026, 0.3061, 0.9709], ["O", 0.7865, 0.1677, 0.8384], ["O", 0.012, 0.7588, 0.8665], ["Si", 0.6242, 0.9071, 0.2496], ["Y", 0.6199, 0.1907, 0.7925], ["Si", 0.4524, 0.012, 0.8485], ["O", 0.16, 0.3383, 0.5469], ["O", 0.3482, 0.4337, 0.6278], ["Si", 0.4428, 0.5304, 0.642], ["Si", 0.7747, 0.4912, 0.137], ["O", 0.1607, 0.4297, 1.0], ["Si", 0.5658, 0.446, 0.4209], ["Si", 0.1234, 0.6466, 0.2952], ["Y", 0.9315, 0.844, 0.262], ["O", 0.1617, 0.1123, 0.683], ["O", 0.9871, 0.6596, 0.3264], ["O", 0.1382, 0.4587, 0.764], ["O", 0.0585, 0.0025, 0.5009], ["Si", 0.1362, 0.9882, 0.6151], ["O", 0.4293, 0.1276, 0.7675], ["O", 0.4125, 0.3319, 0.1729], ["Y", 0.405, 0.8081, 0.0449], ["Si", 0.3923, 0.2857, 0.3053], ["O", 0.6987, 0.3942, 0.89], ["O", 0.5928, 0.0023, 0.8332], ["O", 0.0017, 0.1926, 0.8092], ["Si", 0.0382, 0.7782, 0.7287], ["Si", 0.7356, 0.042, 0.4019], ["O", 0.9313, 0.0848, 0.007], ["Si", 0.1323, 0.1423, 0.8209], ["Si", 0.7966, 0.7063, 0.6305], ["O", 0.3722, 0.6348, 0.9574], ["Si", 0.836, 0.4151, 0.9119], ["O", 0.8647, 0.451, 0.2303], ["O", 0.5551, 0.4968, 0.5565], ["O", 0.5455, 0.5522, 0.3368], ["O", 0.0633, 0.9157, 0.707], ["O", 0.1494, 0.563, 0.1857], ["O", 0.3799, 0.635, 0.5543], ["O", 0.0148, 0.5198, 0.5646], ["O", 0.8142, 0.739, 0.9927], ["O", 0.3516, 0.8482, 0.3395], ["Si", 0.9206, 0.8266, 0.9526], ["Si", 0.7493, 0.2864, 0.5092], ["O", 0.6634, 0.0406, 0.2782], ["O", 0.6782, 0.3949, 0.1151], ["O", 0.5175, 0.9262, 0.1689], ["O", 0.4784, 0.3428, 0.3988], ["O", 0.8714, 0.4459, 0.7825], ["Si", 0.4335, 0.5348, 0.8704], ["O", 0.9231, 0.7494, 0.6551], ["Si", 0.7098, 0.7351, 0.0831], ["Si", 0.9001, 0.1735, 0.9095], ["O", 0.7295, 0.836, 0.1832], ["Si", 0.6114, 0.873, 0.5102], ["O", 0.7736, 0.17, 0.4348], ["Si", 0.0875, 0.0563, 0.3742], ["O", 0.2127, 0.616, 0.3978], ["O", 0.5239, 0.466, 0.7629], ["O", 0.5996, 0.8347, 0.3715], ["O", 0.6007, 0.7662, 0.005], ["Y", 0.3191, 0.5125, 0.0984], ["O", 0.8439, 0.5096, 0.0136], ["O", 0.4139, 0.6251, 0.7538], ["Y", 0.3422, 0.7905, 0.6749], ["O", 0.0897, 0.1916, 0.3945], ["O", 0.5133, 0.482, 0.9839], ["O", 0.6934, 0.3867, 0.4223], ["O", 0.3699, 0.6719, 0.1795], ["Y", 0.701, 0.4796, 0.6909], ["O", 0.7124, 0.6169, 0.1578], ["O", 0.161, 0.0448, 0.9101], ["Si", 0.2037, 0.4018, 0.872], ["O", 0.0577, 0.4055, 0.3468], ["O", 0.6355, 0.0126, 0.4991], ["Si", 0.2427, 0.8829, 0.2633], ["O", 0.1052, 0.2196, 0.1388], ["O", 0.4068, 0.8818, 0.8249], ["O", 0.1378, 0.7923, 0.2749], ["Y", 0.0044, 0.3666, 0.6667], ["O", 0.7133, 0.8155, 0.5854], ["O", 0.5662, 0.246, 0.9813], ["Y", 0.3889, 0.0114, 0.4443], ["O", 0.9751, 0.861, 0.0748]]}, "run_times": ["r²SCAN and HSE06 on the channel in our DFT code, 2 runs (3 to 12 atoms): 10 to 58 s each on 16 vCPUs (AMD EPYC).", "melt, quench and vibrations of the glass with PET-MAD, 6 runs (112 atoms): 1,840 to 2,457 s each on 4 vCPUs (AMD EPYC).", "r²SCAN relaxation of the glass in our DFT code, 6 runs (112 atoms): 93 to 392 s each on 16 vCPUs (AMD EPYC, Intel Xeon).", "levels of the glass in our DFT code, once with HSE06 and twice with dielectric-dependent PBE0, 6 runs (112 atoms): 180 to 493 s each on 16 vCPUs (AMD EPYC, Intel Xeon).", "melt and quench of the film with PET-MAD, 16 runs (138 atoms): 1,823 to 3,095 s each on 4 vCPUs (AMD EPYC).", "relaxation of the sheet on the film with PET-MAD and D3, 16 runs (174 atoms): 323 to 817 s each on 4 vCPUs (AMD EPYC, Intel Xeon).", "r²SCAN+rVV10 relaxation of the stack in our DFT code, 16 runs (174 atoms): 88 to 236 s each on 16 vCPUs (AMD EPYC, Intel Xeon)."]}